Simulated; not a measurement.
{"formula": "Hf2MnAg", "space_group": "P4/mmm", "property": "plasma frequency and Fermi velocity", "method": {"name": "r²SCAN", "program": "The DFT code and BoltzTraP2 26.3.1", "known_error": "In our tests on 28 metals, its plasma frequencies missed the measured ones by 13% in the median and were mostly too high, most of all in the magnets Fe and FeSn, at 1.7 and 2.6 times the measured."}, "notes": ["BoltzTraP2 interpolated the bands from 660 irreducible k-points. The sums over the Fermi surface are at 300 K, without spin–orbit coupling. The plasma frequency is Drude's, unscreened. All electrons are taken to have one mean free path λ, which isn't calculated. Correlations that make electrons heavier are left out."], "structure": {"cell": {"a": 3.149, "c": 7.113}, "sites": [["Hf", "2g", 0, 0, 0.2149], ["Mn", "1c", 0.5, 0.5, 0], ["Ag", "1d", 0.5, 0.5, 0.5]], "relaxed_in": "r²SCAN", "starting_structure": "a calculated one from the Alexandria database"}, "values": {"plasma_frequency_eV": 3.88, "rms_fermi_velocity_1e5_m_per_s": 4.09, "resistivity_times_mean_free_path_1e-16_ohm_m2": 14.9, "lowest_plasma_frequency_eV": 3.81, "highest_plasma_frequency_eV": 3.91, "resistivity_times_mean_free_path_along_best_axis_1e-16_ohm_m2": 14.8, "resistivity_times_mean_free_path_along_worst_axis_1e-16_ohm_m2": 15.0}, "ground_state": {"method": "r²SCAN", "program": "dft", "energy_above_hull_meV_per_atom": 110, "magnetic_order": "none"}, "notes_on_the_results": {"notes": ["The plasma frequency is 3.91 eV in the ab plane and 3.81 along c, with a root mean square of 3.88. On their own k-mesh, these sums have 0.61 states per eV and atom at the Fermi level.", "The resistivity times λ is 14.8 × 10⁻¹⁶ Ω m² in the ab plane and 15.0 along c, with a harmonic mean of 14.9."]}, "run_times": {"this_property": ["r²SCAN single point with band energies, 5 runs (4 atoms, 600 k-points): from 12 s (bands at 115 k-points) to 17 s (bands at 660 k-points) on 4 vCPUs (AMD EPYC), summing to 68 s.", "BoltzTraP2, band interpolation and Boltzmann transport, 3 runs (4 atoms, 4 bands): from 5 s (115 irreducible k-points) to 11 s (660 irreducible k-points) on 4 vCPUs (AMD EPYC), summing to 21 s.", "Together these used 5.9 vCPU-minutes."]}}